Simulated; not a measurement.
{"formula": "Ba2MgCu2", "space_group": "R-3m", "property": "magnetic moments under pressure", "method": {"name": "r²SCAN+rVV10, from cells of slightly less and more volume with the shape and atoms relaxed, at 0 K", "program": "dft", "known_error": "In our tests of r²SCAN on three strongly magnetic metals, the net moment's fall with pressure was within 12% of the measured one in two of them, but three times too small in YFe₂, and in 29 crystals whose d ln m/d ln V was 1 or more, another meta-GGA found no magnetic order in half, and typically differed by a factor of two in the rest."}, "notes": ["Its molecules, chains or layers are only weakly bound to one another, so the modulus, and any slope per GPa, is rough."], "caution": "Some of these results are doubtful; see the notes after them.", "structure": {"cell": {"a": 4.504, "c": 28.613}, "sites": [["Ba", "6c", 0, 0, 0.4273], ["Mg", "3a", 0, 0, 0], ["Cu", "6c", 0, 0, 0.3192]], "relaxed_in": "r²SCAN+rVV10", "starting_structure": "a calculated one from the Alexandria database"}, "values": {"log_moment_slope_with_log_volume": -0.74, "hydrostatic_bulk_modulus_GPa": 16.0}, "ground_state": {"method": "r²SCAN+rVV10", "program": "dft", "energy_above_hull_meV_per_atom": 69, "magnetic_order": "ferromagnetic", "kind_of_order_is_decided_in_this_method": false}, "notes_on_the_results": {"notes": ["With 2% less and more volume (steps of 0.02 in ln V), and the shape and atoms relaxed, in the same magnetic order, the pressure changes by +0.33 and −0.31 GPa, which is a bulk modulus of 16.0 GPa. Each 1% of volume changes a by 0.23% and c by 0.54%.", "The integral of the spin density's size, which is 0.23 μB per atom, changes by +1.18% when squeezed and by −1.77% when stretched, so d ln m/d ln V is −0.74. The net moment changes by +0.027 and −0.036 μB per formula unit.", "In this method a strain lowers the structure's energy, so it is mechanically unstable, and these results are for it with its symmetry kept.", "The remaining notes are on the crystal's structure and ground state.", "The magnetic order is undecided, since a rougher run with opposed spins, which are slight within the atomic spheres, ended near or below parallel spins and wasn't followed up. DFT often gives a metal weak moments that the real one lacks, so this one's may not be real."]}, "run_times": {"this_property": ["r²SCAN+rVV10 relaxation in a fixed cell, 5 runs (5 atoms, 578 k-points, spin-polarised): from 16 s (2 steps) to 24 s (4 steps) on 16 vCPUs (Intel Xeon), summing to 1.7 min."]}}